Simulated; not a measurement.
{"formula": "Hg3Sb2Br2", "space_group": "P-1", "property": "spin–orbit splittings at the band edges", "method": {"name": "r²SCAN with spin–orbit coupling", "program": "dft", "known_error": "In our tests on 11 semiconductors with no atom heavier than tellurium, r²SCAN's split-off energies were typically 5% under the measured ones (in Carrier and Wei, arXiv:cond-mat/0403409), while its gaps are usually too narrow, and its spin splittings have had only one test against measurement (Sakano et al., arXiv:1205.3005)."}, "notes": ["The bands, and so the gap, were made self-consistent with spin–orbit coupling, with no atom moved.", "The crystal has an inversion, which with time reversal keeps every level twofold, so no band's spins are split.", "Coordinates of k are in the reciprocal axes of the conventional cell."], "caution": "The crystal's structure or ground state is in some doubt; see the notes after the results.", "structure": {"cell": {"a": 4.636, "b": 6.424, "c": 8.7, "alpha": 77.93, "beta": 76.8, "gamma": 70.24}, "sites": [["Hg", "1a", 0, 0, 0], ["Hg", "2i", 0.2123, 0.2429, 0.3132], ["Sb", "2i", 0.2825, 0.3174, -0.0048], ["Br", "2i", 0.1255, 0.1943, 0.6182]], "relaxed_in": "r²SCAN+rVV10", "starting_structure": "a calculated one from the Alexandria database"}, "values": {"r²SCAN_gap_without_the_coupling_eV": 0.21, "r²SCAN_gap_with_the_coupling_eV": 0.22, "valence_top_at": "near k = (0.26, 0.57, 0.58)", "conduction_bottom_at": "zone-boundary point k = (0.5, 0, 0.5)", "valence_spin_splitting_meV": 0, "valence_spin_splitting_coefficient_α_eV_Å": 0, "conduction_spin_splitting_meV": 0, "conduction_spin_splitting_coefficient_α_eV_Å": 0}, "ground_state": {"method": "r²SCAN+rVV10", "program": "dft", "energy_above_hull_meV_per_atom": 56, "magnetic_order": "none"}, "notes_on_the_results": {"notes": ["Without the coupling, neither edge is a threefold level that lies clear of the other bands, so no split-off energy is given.", "The remaining notes are on the crystal's structure and ground state.", "In r²SCAN+rVV10, a gap as narrow as this crystal's is often half the real one, or less."]}, "run_times": {"this_property": ["r²SCAN single point, 2 runs (7 atoms): 11 s (48 k-points) and 29 s (168 k-points) on 4 vCPUs (Intel Xeon).", "r²SCAN single point with band energies (7 atoms, 105 k-points, bands at 321 k-points): 6 s on 16 vCPUs (AMD EPYC).", "r²SCAN single point with band energies, 3 runs (7 atoms, 105 k-points): from 22 s (bands at 30 k-points) to 27 s (bands at 52 k-points) on 4 vCPUs (Intel Xeon), summing to 72 s.", "r²SCAN+SOC single point with band energies (7 atoms, 72 k-points, with a search for the band edges over many further k-points): 27 s on 16 vCPUs (Intel Xeon).", "Together these used 16 vCPU-minutes."]}}